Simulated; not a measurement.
{"formula": "GdPuCl6", "space_group": "C2", "property": "relaxed structure and formation energy", "method": {"name": "r²SCAN+rVV10", "program": "dft", "known_error": "On compounds of Pa to Cm in our tests, with or without rVV10, it missed over 50 measured formation enthalpies by 0.07 to 0.08 eV per atom and 147 volumes by 2.2% on average."}, "notes": ["The values with spin–orbit coupling rest on a further run, with no atom moved and the spins started along c. All the others leave it out. With Pa to Cm we haven't tested the coupling's effect on the formation energy against measurement, and it can differ much between functionals and between programs.", "The hull is built from a list of measured and predicted phases of these elements, in the same method. Most of those were relaxed by a learned potential and then loosely by DFT, which in a few left the potential's cell as it was.", "In our tests the cohesive energies of Th to Cm missed by up to 1 eV per atom.", "The density takes Pu's mass number as 244.", "A label such as Cl1 counts that element's sites, in the structure's order.", "Through its 6 Cl, Gd shares edges with 3 Pu. Through its 6 Cl, Pu shares edges with 3 Gd.", "Our list of phases has no other structure of this formula, so none was compared.", "A partly filled 5f shell has several states in r²SCAN, and a calculation can end in one that is up to 0.1 eV per atom above the lowest, with another gap and another ranking of the magnetic orders.", "The moments on plutonium are the spins alone, without the orbital moment, which opposes the spin and is usually as large or larger. The real moments on plutonium, and their order, may be quite different, or they may vanish. With five 5f electrons plutonium's real moment is about 1 μB at most, and with six it is zero, so a larger spin here doesn't mean a larger real moment.", "Plutonium has no stable isotope, so this crystal is radioactive.", "With spin–orbit coupling a gap in r²SCAN+rVV10 is usually too narrow, so it needn't be nearer the real one than the gap without.", "r²SCAN+rVV10 can choose the wrong magnetic order, or give one to a crystal that really has none."], "caution": "Some of these results are doubtful; see the notes after them.", "structure": {"cell": {"a": 7.096, "b": 12.171, "c": 6.25, "beta": 112.18}, "sites": [["Gd", "2a", 0, 0, 0], ["Pu", "2a", 0, 0.6675, 0], ["Cl", "4c", 0.2257, 0.8357, 0.2553], ["Cl", "4c", 0.2372, 0.0085, 0.7541], ["Cl", "4c", 0.2445, 0.6545, 0.7498]], "relaxed_in": "r²SCAN+rVV10", "before_relaxation": {"source": "a calculated one from the Open Quantum Materials Database", "space_group": "C2", "cell": {"a": 7.054, "b": 12.208, "c": 6.491, "beta": 111.31}, "sites": [["Gd", "2a", 0, 0, 0], ["Pu", "2a", 0, 0.6679, 0], ["Cl", "4c", 0.2227, 0.8365, 0.2455], ["Cl", "4c", 0.2378, 0.0108, 0.7589], ["Cl", "4c", 0.245, 0.6543, 0.7581]]}}, "values": {"formation_energy_eV_per_atom": -2.518, "energy_above_hull_meV_per_atom": 84, "cohesive_energy_eV_per_atom": 4.5, "band_gap_eV": 1.06, "gap_is_direct": true, "least_direct_gap_eV": 1.06, "density_g_per_cm3": 4.08, "volume_Å3_per_atom": 31.24, "magnetic_order": "ferrimagnetic", "kind_of_order_is_decided_in_this_method": false, "net_moment_μB_per_formula_unit": 2.0, "formation_energy_with_spin_orbit_eV_per_atom": -2.505, "band_gap_with_spin_orbit_eV": 0.93, "dimensions_of_bonding": 2, "is_polar": true, "nearest_neighbours_Å": {"Gd–Cl": 2.67, "Pu–Cl": 2.72}, "neighbours": {"Gd": "6 Cl (2 at 2.67 and 4 at 2.68 Å) [GdCl₆ octahedron, angles 83 to 94°]", "Pu": "6 Cl (4 at 2.72 and 2 at 2.74 Å) [PuCl₆ octahedron, angles 81 to 95°]", "Cl1": "1 Gd at 2.68 Å and 1 Pu at 2.72 Å", "Cl2": "1 Gd at 2.68 Å and 1 Pu at 2.72 Å", "Cl3": "1 Gd at 2.67 Å and 1 Pu at 2.74 Å"}, "lowest_mixture_of_other_formulas": [{"formula": "GdCl3", "space_group": "P6_3/m", "share_of_atoms": 0.5, "formation_energy_eV_per_atom": -2.69, "structure_is_from": "the Materials Project"}, {"formula": "PuCl3", "space_group": "P6_3/m", "share_of_atoms": 0.5, "formation_energy_eV_per_atom": -2.514, "structure_is_from": "the Materials Project"}], "energy_above_that_mixture_meV_per_atom": 84}, "notes_on_the_results": {"notes": ["DFT reaches this structure both by itself and after a learned potential has taken the relaxation's first steps. No distortion of lower symmetry was looked for, except any that an order of spins or orbitals brings, so the crystal may be unstable against one.", "The strongest bonds, judged by their lengths, form layers, and the shortest contact between those is Cl–Cl at 3.65 Å.", "The formation energy is relative to ferromagnetic hcp Gd, distorted δ-Pu (not its usual form, antiferromagnetic in r²SCAN+rVV10, unlike the real metal) and Cl₂ molecules.", "The magnetic order is undecided, since the lowest states are too close to rank with confidence.", "The band gap is direct, at the zone-boundary point k = (0, 1, 0). Both edges of the gap belong to the minority spin. r²SCAN puts the filled 5f levels of plutonium too high and the empty ones too low, so the real gap may be much wider than r²SCAN's, as it was by 1.5 to 2 eV in our tests of three dioxides. Here k is in the reciprocal axes of the conventional cell."]}, "run_times": {"relaxation_and_ground_state": ["The learned potential PET-OMat, first guess at the structure, which DFT may not use (8 atoms): 10 s on 4 vCPUs (AMD EPYC).", "r²SCAN+rVV10 single point, 13 runs (spin-polarised): from 2.0 min (8 atoms, 40 k-points, light settings) to 7.5 min (16 atoms, 20 k-points, light settings) on 4 vCPUs (Intel Xeon), summing to 45 min.", "r²SCAN+rVV10 single point, 6 runs (spin-polarised, light settings): from 16 s (16 atoms, 18 k-points) to 1.7 min (32 atoms, 12 k-points) on 16 vCPUs, summing to 4.8 min.", "r²SCAN+rVV10 relaxation, 7 runs (spin-polarised): from 87 s (8 atoms, 36 k-points, 5 steps) to 7.1 min (8 atoms, 36 k-points, 17 steps) on 16 vCPUs (Intel Xeon), summing to 23 min.", "r²SCAN+rVV10 single point with band energies, 2 runs (8 atoms, 162 k-points, spin-polarised): 43 s (bands at 14 k-points) and 2.0 min (bands at 99 k-points) on 16 vCPUs.", "r²SCAN+rVV10 single point with band energies (8 atoms, 24 k-points, bands at 16 k-points, spin-polarised): 3.1 min on 4 vCPUs (Intel Xeon).", "r²SCAN+rVV10+SOC single point with band energies, 2 runs (8 atoms, 24 k-points): 3.6 min (bands at 16 k-points) and 5.8 min (with a search for the band edges over many further k-points) on 16 vCPUs (Intel Xeon).", "Together these used 14 vCPU-hours."]}}